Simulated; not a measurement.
{"formula": "BiGeSbO6", "space_group": "P312", "property": "shifts of the vibrations at Γ with pressure", "method": {"name": "harmonic modes at Γ, from force constants by perturbation theory in r²SCAN, in cells with 2% less and more volume, with the shape and atoms relaxed", "program": "The DFT code, with our own scripts for the modes and their slopes", "known_error": "In our tests on 14 insulators without moments, half of 62 measured slopes, all under 10 cm⁻¹ per GPa, were met within 0.4, and nine in ten within 1.1."}, "notes": ["A Grüneisen parameter is −d ln ν/d ln V, and a slope is that times the frequency over the bulk modulus, both at zero pressure and 0 K.", "In our tests, two codes' Grüneisen parameters differed by up to 0.15 for lines above 170 cm⁻¹, and mostly by up to 0.4 for those from 90 to 150, and none under 90 was compared. For a line near 90 cm⁻¹ that pressure softens fast, they were −5.9 and −4.4.", "Polar modes are taken at their transverse frequencies.", "The vibrations are calculated without spin–orbit coupling, which can shift them with such heavy atoms.", "The remaining notes are on the crystal's structure and ground state.", "With spin–orbit coupling a gap in r²SCAN is usually too narrow, so it needn't be nearer the real one than the gap without."], "structure": {"cell": {"a": 5.139, "c": 5.016}, "sites": [["Bi", "1a", 0, 0, 0], ["Ge", "1d", "1/3", "2/3", 0.5], ["Sb", "1f", "2/3", "1/3", 0.5], ["O", "6l", 0.0118, 0.3778, 0.2868]], "relaxed_in": "r²SCAN", "starting_structure": "a calculated one, made by putting other elements into a structure from the Materials Project or the Crystallography Open Database and relaxing it with the learned potential PET-OMat"}, "values": {"highest_mode_slope_cm-1_per_GPa": 4.6, "highest_mode_gruneisen_parameter": 1.01, "least_gruneisen_parameter_of_modes_from_50_cm-1": 0.0, "modes": [{"frequency_cm-1": 101, "symmetry": "E", "allowed_in": "Raman and infrared", "gruneisen_parameter": 5.2, "slope_cm-1_per_GPa": 3.4, "kinetic_energy_and_motion": "Bi 58%, Sb 17%, O 16%"}, {"frequency_cm-1": 106, "symmetry": "A2", "allowed_in": "infrared", "gruneisen_parameter": 4.1, "slope_cm-1_per_GPa": 2.9, "kinetic_energy_and_motion": "Bi 55%, O 28%"}, {"frequency_cm-1": 159, "symmetry": "A2", "allowed_in": "infrared", "gruneisen_parameter": 0.0, "slope_cm-1_per_GPa": 0.0, "kinetic_energy_and_motion": "Ge 47%, Sb 43%"}, {"frequency_cm-1": 243, "symmetry": "E", "allowed_in": "Raman and infrared", "gruneisen_parameter": 0.17, "slope_cm-1_per_GPa": 0.3, "kinetic_energy_and_motion": "O 92%"}, {"frequency_cm-1": 258, "symmetry": "A2", "allowed_in": "infrared", "gruneisen_parameter": 1.01, "slope_cm-1_per_GPa": 1.7, "kinetic_energy_and_motion": "O 91%"}, {"frequency_cm-1": 304, "symmetry": "E", "allowed_in": "Raman and infrared", "gruneisen_parameter": 0.37, "slope_cm-1_per_GPa": 0.7, "kinetic_energy_and_motion": "O 90%"}, {"frequency_cm-1": 340, "symmetry": "E", "allowed_in": "Raman and infrared", "gruneisen_parameter": 0.88, "slope_cm-1_per_GPa": 2.0, "kinetic_energy_and_motion": "Ge 60%, Sb 29%"}, {"frequency_cm-1": 352, "symmetry": "A1", "allowed_in": "Raman", "gruneisen_parameter": 0.46, "slope_cm-1_per_GPa": 1.1, "kinetic_energy_and_motion": "O 100%"}, {"frequency_cm-1": 388, "symmetry": "E", "allowed_in": "Raman and infrared", "gruneisen_parameter": 1.55, "slope_cm-1_per_GPa": 3.9, "kinetic_energy_and_motion": "O 86%; stretches Ge–O"}, {"frequency_cm-1": 464, "symmetry": "A2", "allowed_in": "infrared", "gruneisen_parameter": 1.13, "slope_cm-1_per_GPa": 3.4, "kinetic_energy_and_motion": "O 59%, Ge 26%; stretches Ge–O"}, {"frequency_cm-1": 506, "symmetry": "E", "allowed_in": "Raman and infrared", "gruneisen_parameter": 1.15, "slope_cm-1_per_GPa": 3.8, "kinetic_energy_and_motion": "O 93%; stretches Sb–O and Ge–O"}, {"frequency_cm-1": 537, "symmetry": "E", "allowed_in": "Raman and infrared", "gruneisen_parameter": 0.95, "slope_cm-1_per_GPa": 3.3, "kinetic_energy_and_motion": "O 98%; stretches Sb–O"}, {"frequency_cm-1": 605, "symmetry": "A2", "allowed_in": "infrared", "gruneisen_parameter": 1.02, "slope_cm-1_per_GPa": 4.0, "kinetic_energy_and_motion": "O 93%; stretches Sb–O"}, {"frequency_cm-1": 649, "symmetry": "A1", "allowed_in": "Raman", "gruneisen_parameter": 1.0, "slope_cm-1_per_GPa": 4.3, "kinetic_energy_and_motion": "O 100%; stretches Ge–O"}, {"frequency_cm-1": 681, "symmetry": "E", "allowed_in": "Raman and infrared", "gruneisen_parameter": 1.08, "slope_cm-1_per_GPa": 4.8, "kinetic_energy_and_motion": "O 97%; stretches Sb–O"}, {"frequency_cm-1": 695, "symmetry": "A1", "allowed_in": "Raman", "gruneisen_parameter": 1.01, "slope_cm-1_per_GPa": 4.6, "kinetic_energy_and_motion": "O 100%; stretches Sb–O"}], "bulk_modulus_GPa": 153, "percent_change_of_axes_for_1_percent_of_volume": {"a": 0.22, "c": 0.56}}, "ground_state": {"method": "r²SCAN", "program": "dft", "energy_above_hull_meV_per_atom": 4, "magnetic_order": "none"}, "notes_on_the_results": {"notes": ["A separate calculation of its harmonic spectrum, by frozen waves, found no imaginary mode at its own wavevectors.", "The remaining notes are on the crystal's structure and ground state.", "Without spin–orbit coupling, a wide gap in r²SCAN of an oxide of Bi is typically within about 10% of the measured edge of absorption."]}, "run_times": {"this_property": ["r²SCAN relaxation in a fixed cell, 5 runs (9 atoms, 8×8×8 k-mesh): from 9 s (2 steps) to 16 s (4 steps) on 16 vCPUs (AMD EPYC), summing to 63 s.", "r²SCAN DFPT Γ-point phonons with their ground state, 3 runs (9 atoms, 96 k-points): 16 to 21 s each on 16 vCPUs (Intel Xeon), summing to 54 s.", "Together these used 31 vCPU-minutes."]}}